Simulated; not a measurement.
{"formula": "C7H8BNO2", "space_group": "P2_12_12_1", "property": "relaxed structure and formation energy", "method": {"name": "r²SCAN+rVV10", "program": "dft", "known_error": "On molecular and organic crystals with hydrogen in our tests, none with a Hubbard U, it put 14 formation energies 0.1 eV per atom below their measured enthalpies, and made volumes 5% too small, on average. Its competing phases and elements may have used one too. Put on one zero, their energies agreed within 0.13 meV per atom in nine of ten, but about one magnetic run in fifty ended in another state."}, "notes": ["The hull is built from a list of measured and predicted phases of these elements, in the same method. Most of those were relaxed by a learned potential and then loosely by DFT, which in a few left the potential's cell as it was.", "The formation energy leaves out zero-point energy, which matters with so much hydrogen.", "An organic compound can lie far above the hull and still keep, since its bonds change only over high barriers.", "A label such as C1 counts that element's sites, in the structure's order.", "The formation energy is relative to graphite, H₂ molecules, α-rhombohedral B, O₂ molecules and N₂ molecules.", "Our list of phases has no other structure of this formula, so none was compared.", "The gap in r²SCAN+rVV10 is typically 20 to 30% too narrow, by our tests."], "values": {"formation_energy_eV_per_atom": -0.339, "energy_above_hull_meV_per_atom": 246, "cohesive_energy_eV_per_atom": 5.05, "band_gap_eV": 3.47, "gap_is_direct": false, "least_direct_gap_eV": 3.51, "density_g_per_cm3": 1.47, "volume_Å3_per_atom": 8.85, "magnetic_order": "none", "dimensions_of_bonding": 1, "is_polar": false, "nearest_neighbours_Å": {"C–H": 1.08, "C–N": 1.34, "C–C": 1.38, "C–O": 1.43, "B–O": 1.45}, "neighbours": {"C1": "2 C at 1.39 and 1.40 Å (116° apart) and 1 B at 1.62 Å", "C2 and C6": "1 H at 1.08 Å and 2 C at 1.38 to 1.40 Å (C–C–C 119 to 121°)", "C3 and C5": "1 H at 1.08 Å, 1 N at 1.34 Å and 1 C at 1.38 to 1.39 Å (N–C–C 121 to 123°)", "C4 and C7": "2 H at 1.09 to 1.10 Å (108 to 109° apart), 1 O at 1.43 Å and 1 C at 1.53 Å (O–C–C 104°)", "H1, H2, H3, H4, H5, H6, H7 and H8": "1 C at 1.08 to 1.10 Å", "B": "2 O at 1.45 Å (108° apart), 1 C at 1.62 Å and 1 N at 1.65 Å", "O1 and O2": "1 C at 1.43 Å and 1 B at 1.45 Å (C–O–B 104 to 108°)", "N": "2 C at 1.34 Å (120° apart) and 1 B at 1.65 Å"}, "lowest_mixture_of_other_formulas": [{"formula": "C", "share_of_atoms": 0.316}, {"formula": "CH4", "space_group": "I-43m", "share_of_atoms": 0.263, "formation_energy_eV_per_atom": -0.258, "structure_is_from": "the Materials Project"}, {"formula": "NH4B3O5", "space_group": "C2/c", "share_of_atoms": 0.228, "formation_energy_eV_per_atom": -1.793, "structure_is_from": "the Materials Project"}, {"formula": "NH3·H2O", "space_group": "Pbca", "share_of_atoms": 0.123, "formation_energy_eV_per_atom": -0.675}, {"formula": "NH3", "space_group": "P2_13", "share_of_atoms": 0.07, "formation_energy_eV_per_atom": -0.365, "structure_is_from": "the Materials Project"}], "energy_above_that_mixture_meV_per_atom": 246}, "structure": {"cell": {"a": 7.558, "b": 7.991, "c": 11.138}, "sites": [["C", "4a", 0.0155, 0.1005, 0.4554], ["C", "4a", 0.0762, 0.9396, 0.4826], ["C", "4a", 0.104, 0.2314, 0.5111], ["C", "4a", 0.1858, 0.5446, 0.7606], ["C", "4a", 0.2077, 0.9463, 0.1159], ["C", "4a", 0.2127, 0.9153, 0.5645], ["C", "4a", 0.2444, 0.6084, 0.3281], ["H", "4a", 0.0141, 0.8329, 0.4398], ["H", "4a", 0.0426, 0.5598, 0.7696], ["H", "4a", 0.0683, 0.3614, 0.4983], ["H", "4a", 0.1016, 0.9571, 0.181], ["H", "4a", 0.1549, 0.2921, 0.8308], ["H", "4a", 0.2034, 0.5821, 0.4202], ["H", "4a", 0.2511, 0.6601, 0.7908], ["H", "4a", 0.2557, 0.7906, 0.5892], ["B", "4a", 0.148, 0.627, 0.1361], ["O", "4a", 0.096, 0.661, 0.2585], ["O", "4a", 0.2312, 0.5137, 0.6383], ["N", "4a", 0.2399, 0.2092, 0.5871]], "relaxed_in": "r²SCAN+rVV10", "before_relaxation": {"source": "a measured one from the Crystallography Open Database", "space_group": "P2_12_12_1", "cell": {"a": 7.633, "b": 8.099, "c": 11.394}, "sites": [["C", "4a", 0.0183, 0.1022, 0.4554], ["C", "4a", 0.0768, 0.9439, 0.4833], ["C", "4a", 0.1093, 0.2296, 0.5087], ["C", "4a", 0.1834, 0.5335, 0.7513], ["C", "4a", 0.208, 0.9463, 0.1119], ["C", "4a", 0.2109, 0.9193, 0.5622], ["C", "4a", 0.2438, 0.6124, 0.3192], ["H", "4a", 0.0241, 0.8531, 0.4479], ["H", "4a", 0.0567, 0.5373, 0.7576], ["H", "4a", 0.0752, 0.3372, 0.4917], ["H", "4a", 0.1185, 0.9625, 0.1661], ["H", "4a", 0.1701, 0.2999, 0.8249], ["H", "4a", 0.2088, 0.5796, 0.3976], ["H", "4a", 0.2311, 0.6363, 0.7811], ["H", "4a", 0.2462, 0.8129, 0.5817], ["B", "4a", 0.1446, 0.6288, 0.1328], ["O", "4a", 0.0965, 0.664, 0.2523], ["O", "4a", 0.235, 0.5082, 0.6338], ["N", "4a", 0.2437, 0.2083, 0.5833]]}}, "measured": ["Measured at an unlisted temperature: a = 7.633 Å, b = 8.099 Å and c = 11.394 Å (Salazar-Mendoza et al., Crystal Growth & Design, 2013; COD 4507816). The relaxed volume is 4.5% smaller. In the measured cell, the relaxed fractional coordinates put every atom but H within 0.14 Å of its measured place, and every H within 0.27 Å. A measured place of H is often rough, above all where it was found with X-rays, which hardly see H and put it too near the atom that it is bonded to."], "notes_on_the_results": {"notes": ["DFT reaches this structure both by itself and after a learned potential has taken the relaxation's first steps. No distortion of lower symmetry was looked for, except any that an order of spins or orbitals brings, so the crystal may be unstable against one.", "The strongest bonds, judged by their lengths, form chains, and the shortest contact between those is H–H at 2.21 Å. Between atoms other than H it is C–O at 3.19 Å.", "No moments survive from a start with parallel spins.", "The band gap is indirect, from the zone-boundary point k = (0, 0.5, 0) to Γ. The least direct gap lies at Γ. Here k is in the reciprocal axes of the conventional cell."]}, "run_times": {"relaxation_and_ground_state": ["The learned potential PET-MAD, first guess at the structure, which DFT may not use (76 atoms): 24 s on 4 vCPUs (Intel Xeon).", "r²SCAN+rVV10 single point, 2 runs (76 atoms, 18 k-points, spin-polarised): 29 to 35 s each on 16 vCPUs (AMD EPYC).", "r²SCAN+rVV10 relaxation, 4 runs (76 atoms): from 18 s (12 k-points, 5 steps) to 47 s (18 k-points, 11 steps) on 16 vCPUs (AMD EPYC), summing to 2.1 min.", "r²SCAN+rVV10 single point with band energies, 3 runs (76 atoms, 18 k-points): from 25 s (bands at 13 k-points) to 53 s (bands at 55 k-points) on 16 vCPUs (AMD EPYC), summing to 1.8 min.", "Together these used 81 vCPU-minutes."]}}